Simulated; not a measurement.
{"formula": "ZnIn2SnO6", "space_group": "R3", "property": "refractive index and optical absorption", "method": {"name": "r²SCAN by independent particles, moved to HSE06's gap, without excitons, local fields, phonons or spin–orbit coupling", "program": "dft", "known_error": "In our tests on 54 crystals with direct gaps over 1.2 eV, it missed the refractive index measured below the gap by 3% on average, while Abbe numbers were about a quarter too high, and absorption near the edge was often only half the measured."}, "notes": ["The onsets share the error of HSE06's gap. In our tests on 31 oxides and halides of Zn, Cd, Ga, In, Ge, Sn or Sb, HSE06's gap was nearly always narrower than the measured one, by 0.55 eV on average.", "The remaining notes are on the crystal's structure and ground state.", "The gap of an oxide of Zn, Cd, In or tetravalent Sn in r²SCAN is often half the real one."], "structure": {"cell": {"a": 5.398, "c": 14.326}, "sites": [["Zn", "3a", 0, 0, 0], ["In", "3a", 0, 0, 0.2199], ["In", "3a", 0, 0, 0.7235], ["Sn", "3a", 0, 0, 0.5121], ["O", "9b", 0.012, 0.7118, 0.6112], ["O", "9b", 0.0198, 0.3137, 0.1135]], "relaxed_in": "r²SCAN", "starting_structure": "a calculated one from the Alexandria database"}, "values": {"refractive_index_at_long_wavelengths": 1.99, "electronic_permittivity": 3.96, "refractive_index_at_589_nm": 2.04, "refractive_index_at_589_nm_by_polarisation": {"across c": 2.06, "along c": 2.01}, "birefringence_at_long_wavelengths": 0.041, "birefringence_at_589_nm": 0.042, "abbe_number": 25, "onset_of_direct_absorption_at_1_per_μm_eV": 3.43, "onset_above_band_gap_eV": 0.46, "onset_of_direct_absorption_at_10_per_μm_eV": 4.2, "direct_absorption_at_589_nm_per_μm": 0, "efficiency_of_an_ideal_solar_cell_0.5_μm_thick_by_direct_absorption_percent": 1.9}, "ground_state": {"method": "r²SCAN", "program": "dft", "energy_above_hull_meV_per_atom": 40, "magnetic_order": "none"}, "notes_on_the_results": {"notes": ["Every transition is moved up by 1.05 eV, which makes the least direct gap 3.01 eV, as in HSE06. The band gap in HSE06 is 2.97 eV, and without phonons nothing is absorbed between the two.", "The transition across r²SCAN's least direct gap, at Γ, is weak: its Kane energy 2|p|²/m is 0.16 eV, as a mean over polarisations (0.24 across c and 0.00 along c). That is summed over the 2 transitions within about 0.03 eV of the lowest. The first transition at that point whose mean Kane energy is 1 eV or more lies 0.55 eV higher.", "Direct absorption that is under 1 per μm, but can still matter in a thick piece, begins at the least direct gap of 3.01 eV.", "Some polarisation reaches 1 per μm at 3.38 eV, and at 3.53 eV all of them do, a spread of 0.14 eV. By axis, it is first reached at 3.38 eV across c and 3.53 eV along c.", "Up to 10 eV, the mean ε₂, smoothed, has peaks of 3.4 at 7.7 eV and 4.5 at 9.8 eV.", "Sunlight (AM1.5G) offers 2.0 mA/cm² above the band gap of 2.97 eV, of which a film 500 nm thick on a mirror, with no reflection at its front, absorbs 0.8. With only the radiative loss of a perfect absorber with that gap, a film's efficiency would be 1.9%."]}, "run_times": {"this_property": ["HSE06 single point with band energies (10 atoms, 98 k-points, bands at 2 k-points): 14 s on 16 vCPUs (AMD EPYC).", "r²SCAN single point with independent-particle optics, 2 runs (10 atoms, 162 k-points): 35 s (1 k-point for the optics, 15 empty bands) and 7.8 min (28 empty bands) on 4 vCPUs (AMD EPYC).", "Together these used 37 vCPU-minutes."]}}